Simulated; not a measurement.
{"formula": "Pd5PtAg6", "space_group": "Immm", "property": "Bader charges", "method": {"name": "r²SCAN, with Bader's analysis of the density", "program": "our DFT code", "known_error": "In our tests on over 100 crystals, our DFT code's and VASP's mean charges of an element differed by 0.01 e in the median, and by about 0.3 e at most, in perchlorates, where our DFT code's match a calculation with all the electrons."}, "notes": ["Sites are numbered by element in the order of the structure's list, and are given only where an element's atoms differ by 0.05 e or more.", "A Bader charge is not an oxidation state: in a salt it's usually smaller, and in an alloy it also counts how the atoms share the space.", "Our own script averages the atoms' charges, and gives any maximum of the density on a bond between two like atoms of a non-metal or metalloid to those atoms.", "Electrons between the atoms, as in an electride, count as an atom's unless the density has a maximum there.", "The values leave out spin–orbit coupling."], "structure": {"cell": {"a": 3.965, "b": 8.157, "c": 11.886}, "sites": [["Pd", "2a", 0, 0, 0], ["Pd", "4i", 0, 0, 0.3356], ["Pd", "4j", 0.5, 0, 0.1681], ["Pt", "2d", 0.5, 0, 0.5], ["Ag", "4h", 0, 0.2524, 0.5], ["Ag", "8l", 0, 0.2488, 0.1669]], "relaxed_in": "r²SCAN", "starting_structure": "a calculated one from the Alexandria database"}, "values": {"mean_charges_e": {"Pd": -0.12, "Pt": -0.36, "Ag": 0.16}, "charges_of_unlike_sites_e": {"Pd1": -0.14, "Pd2": -0.09, "Pd3": -0.14}, "mean_basin_volumes_Å3": {"Pd": 16.3, "Pt": 18.5, "Ag": 15.4}}, "ground_state": {"method": "r²SCAN", "program": "our DFT code", "energy_above_hull_meV_per_atom": 30, "magnetic_order": "none"}, "run_times": {"this_property": ["Our DFT code, r²SCAN single point with Bader charges (12 atoms, 432 k-points): 1.9 min on 4 vCPUs (Intel Xeon)."]}}